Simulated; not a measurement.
{"formula": "Ni3Ir7", "space_group": "C2/m", "property": "orbital make-up of the electronic states", "method": {"name": "r²SCAN, with Löwdin's projections of the states", "program": "our DFT code", "known_error": "In our tests on 61 crystals, our DFT code and VASP agreed within 0.05 eV on a centre and 1 point on a share nine times in ten, but another choice of orbitals often changes a share by 10 to 60% of itself, and typically moves a centre by 0.1 eV, or by 0.3 for an early metal's d and 0.7 for a metal's p."}, "notes": ["Our DFT code projects the states on free atoms' orbitals, made orthogonal by Löwdin's method, and our own script averages over energy, so counts and shares are approximate.", "A shell's centre is the mean energy of the middle 80% of its filled states, over all its element's atoms, and its marks are the means around their 10% and 90% points. Its count includes its share of the bonds, so a formally empty shell has one too.", "Energies are from the Fermi level, and states are counted down to −12 eV. A shell may have gaps between its marks, so its centre is a mean and needn't be a level. Weight in a distant band can pull a mark far out, and the centre too.", "Densities of states are of both spins, and are converged to about 5%, except beside narrow peaks and in dips. Those at the Fermi level are averaged over about 0.1 eV, so beside a steep edge they take in its tail.", "The rest of the states lies in shells that aren't named, such as most elements' outer s, or in no orbital, as between the atoms. Most metals' empty p shells aren't projected on, so their neighbours' counts and shares take in part of that weight.", "These states are calculated without spin–orbit coupling, which would split Ir 5d.", "The remaining notes are on the crystal's structure and ground state.", "r²SCAN can give a metal moments that are too large, or that the real one lacks, and can choose the wrong order."], "values": {"filled_shells": {"Ni 3d": {"electrons_per_atom": 8.7, "centre_eV": -2.36, "lower_mark_eV": -4.6, "upper_mark_eV": -0.7}, "Ir 5d": {"electrons_per_atom": 7.9, "centre_eV": -3.73, "lower_mark_eV": -6.5, "upper_mark_eV": -0.7}}, "states_at_the_fermi_level_per_eV_per_atom": 0.95, "mean_states_per_eV_per_atom_in_ranges_from_the_fermi_level": {"−1.5 to 0 eV": 1.25, "−0.3 to 0 eV": 0.98, "0 to 0.3 eV": 0.99, "0 to 1.5 eV": 0.89}, "shares_at_the_fermi_level_percent": {"Ir 5d": 67, "Ni 3d": 26, "the rest": 7}, "states_at_the_fermi_level_per_eV_per_atom_of_its_element": {"Ni 3d": 0.83, "Ir 5d": 0.92}}, "structure": {"cell": {"a": 13.558, "b": 3.766, "c": 5.328, "beta": 101.63}, "sites": [["Ni", "2a", 0, 0, 0], ["Ni", "4i", 0.1981, 0, 0.5981], ["Ir", "2c", 0, 0, 0.5], ["Ir", "4i", 0.2013, 0, 0.107], ["Ir", "4i", 0.3985, 0, 0.6988], ["Ir", "4i", 0.3995, 0, 0.1968]], "relaxed_in": "r²SCAN", "starting_structure": "a calculated one from the Alexandria database"}, "ground_state": {"method": "r²SCAN", "program": "our DFT code", "energy_above_hull_meV_per_atom": 70, "magnetic_order": "ferromagnetic"}, "notes_on_the_results": {"notes": ["Within 1.5 eV of the Fermi level the density of states, per eV and atom and averaged over about 0.1 eV, is highest (1.47) at −1.40 eV. Within 1.5 eV of the Fermi level it is lowest (0.54) at the upper end of that range."]}, "run_times": {"this_property": ["Our DFT code, r²SCAN single point with density of states (10 atoms, 700 k-points, 4,212-point k-mesh for the density of states, spin-polarised): 3.4 min on 16 vCPUs (AMD EPYC)."]}}